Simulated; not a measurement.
{"formula": "NiWO4", "space_group": "P2/c", "property": "the electronic and static permittivities, Born charges and optical vibrations at Γ", "method": {"name": "the dielectric response, starting from the crystal as relaxed in PBE+U (U = 6.2 eV on Ni and 6.2 eV on W)", "program": "our DFT code", "run_in": "PBE+U", "as_run": ["Our DFT code calculated the response to a field and the vibrations at Γ by perturbation theory in PBE+U, for the relaxed crystal, in its magnetic order."], "by_quantity": ["birefringence: PBE+U, of the electrons alone, at long wavelengths; in size", "refractive index: PBE+U, of the electrons alone, at long wavelengths"], "in_general": "Perturbation theory gives the electronic permittivity and, except in most magnets, the Born charges. Where it can't take the ground state's functional, another stands in. Harmonic vibrations give the ions' part. Against measurements, r²SCAN's electronic permittivity was typically 5% off (HSE06's 2%), at worst 31% high or 66% low, and the top frequency 3%. Across 120 crystals, r²SCAN's static permittivity was typically 4% off below 20, and 21% above. Our DFT code gives the electrons' response and force constants. A repeat uses VASP. Our own scripts take slopes where runs give only forces or Berry phases, impose symmetry and sum rules, find the modes, and apply Gonze and Lee's formulas."}, "notes": ["Our DFT code calculated the response to a field and the vibrations at Γ by perturbation theory in PBE+U, for the relaxed crystal, in its magnetic order."], "structure": {"cell": {"a": 4.685, "b": 5.751, "c": 4.985, "beta": 90.28}, "sites": [["Ni", "2e", 0, 0.1591, 0.25], ["W", "2f", 0.5, 0.678, 0.25], ["O", "4g", 0.243, 0.1251, 0.5988], ["O", "4g", 0.2841, 0.3923, 0.0669]], "relaxed_in": "PBE+U (U = 6.2 eV on Ni and 6.2 eV on W)", "starting_structure": "a measured one from the Crystallography Open Database"}, "values": {"electronic_permittivity": 5.21, "static_permittivity": 16.1, "refractive_index": 2.283, "birefringence": 0.152, "lowest_optical_vibration_at_Γ_in_cm⁻¹": 94, "highest_vibration_at_Γ_without_the_longitudinal_shift_in_cm⁻¹": 861, "highest_vibration_at_Γ_with_the_longitudinal_shift_in_cm⁻¹": 867}, "notes_on_the_results": {"notes": ["Electronic permittivity ε∞, with the ions held: 4.97 along b, and from 4.99 to 5.67 in the plane of a and c, with a mean of 5.21. Well below the gap and above the vibrations, the mean gives a refractive index of 2.283, and the birefringence is 0.152.", "Born charges in e, as means over directions: Ni +2.73 (principal values +2.42, +2.59 and +3.19), W +6.44 (principal values +5.29, +6.13 and +7.88), O1 −2.21 (principal values −4.25, −1.45 and −0.93), O2 −2.37 (principal values −3.81, −2.33 and −0.97).", "Static permittivity, with the ions free and the cell held: 13.4 along b, and from 13.5 to 21.5 in the plane of a and c, with a mean of 16.1. Of the 10.9 that the ions add to the mean, 2.00 comes from the vibration at 251 cm⁻¹ (kinetic energy 75% O, 14% Ni and 11% W), 1.61 from that at 267 cm⁻¹ (86% O) and 1.21 from that at 200 cm⁻¹ (63% Ni, 25% O and 12% W). The lowest vibration that adds 0.1 or more is at 173 cm⁻¹ (51% Ni, 25% O and 23% W), and adds 0.19. The polar vibrations' mean frequency, weighted by what each adds and taken over inverse squares, is 278 cm⁻¹.", "Optical vibrations at Γ, without the longitudinal shift, run from 94 to 861 cm⁻¹, and number 33. The lowest one's kinetic energy is 86% W, and the highest one's 97% O. With the field that a long polar wave brings, the highest frequency in any direction is 867 cm⁻¹."]}, "run_times": {"this_calculation": ["Our DFT code, PBE+U DFPT Γ-point phonons, permittivity and Born charges with their ground state (24 atoms, 36 k-points, 144-point k-mesh for the field's response in a reduced basis, spin-polarised): 17 min on 16 vCPUs (AMD EPYC)."]}}